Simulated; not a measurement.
{"formula": "Ag6InGa8", "space_group": "R-3", "property": "electric field gradients and quadrupole couplings", "method": {"name": "r²SCAN", "program": "dft", "known_error": "In our tests on 74 crystals, 83 quadrupole couplings of various elements lay typically 10% from the measured ones, and within 25% four times in five, though small ones can be far off."}, "notes": ["The gradients are for atoms at rest. Vzz is the tensor's principal value of largest size. A coupling is the size of eQVzz/h, for the isotope's tabulated quadrupole moment Q (Stone, IAEA, INDC(NDS)-0833, 2021). A site's number counts its element's sites in the structure's order.", "Spin–orbit coupling is left out, which can move the gradients at and beside In. In our tests it moved some heavy elements' by next to nothing, and Bi's in Bi₂Se₃ by over half."], "caution": "Some of these results are doubtful; see the notes after them.", "structure": {"cell": {"a": 7.687, "c": 16.113}, "sites": [["Ag", "18f", 0.0431, 0.2392, 0.6418], ["In", "3a", 0, 0, 0], ["Ga", "6c", 0, 0, 0.2243], ["Ga", "18f", 0.0032, 0.6632, 0.1918]], "relaxed_in": "r²SCAN", "starting_structure": "a calculated one from the Alexandria database"}, "values": {"sites": {"Ag": {"Vzz_1e21_V_per_m2": 2.65, "asymmetry": 0.73}, "In": {"Vzz_1e21_V_per_m2": 20.9, "asymmetry": 0.0, "isotope": "115In", "quadrupole_coupling_size_MHz": 390, "highest_NQR_line_MHz": 64.9}, "Ga1": {"Vzz_1e21_V_per_m2": -1.38, "asymmetry": 0.0, "Vzz_axis": "along c", "isotope": "69Ga", "quadrupole_coupling_size_MHz": 5.72, "highest_NQR_line_MHz": 2.86}, "Ga2": {"Vzz_1e21_V_per_m2": -3.54, "asymmetry": 0.57, "Vzz_axis": "at right angles to c (towards a neighbouring Ga)", "isotope": "69Ga", "quadrupole_coupling_size_MHz": 14.6, "highest_NQR_line_MHz": 7.71}}}, "ground_state": {"method": "r²SCAN", "program": "dft", "energy_above_hull_meV_per_atom": 66, "magnetic_order": "none"}, "notes_on_the_results": {"notes": ["By Löwdin's projections, Ga1's p orbital along the axis of Vzz holds 0.82 electrons, and the two across it 0.69 each on average; Ga2's p orbital along the axis of Vzz holds 0.74 electrons, and the two across it 0.73 each on average. These counts move charge from anions to cations, so they compare only between sites with like neighbours, and to about 0.03 electron. In our tests an imbalance of under 0.2 electron followed the gradient poorly.", "At Ag and In, a coarser mesh of k-points may change the gradient by up to a quarter, or by 0.04 × 10²¹ V/m² where it is small."]}, "run_times": {"this_property": ["r²SCAN single point with electric field gradients, 2 runs (15 atoms): 16 s (324 k-points) and 21 s (9×9×9 k-mesh) on 16 vCPUs (AMD EPYC).", "r²SCAN single point (15 atoms, 324 k-points): 41 s on 16 vCPUs (Intel Xeon).", "Together these used 21 vCPU-minutes."]}}